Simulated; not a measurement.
{"series": "infrared bands: on β-Si₃N₄(0001) with 6.0 NH₂ and 6.0 NH per nm²: a precursor of Si binds at N–H and loses Cl as HCl", "what_changes": "the rest of the precursor", "about": "These values are gathered from the members' own records, and the series may have further members that aren't given here. A pair of members is compared in the methods that have both. The methods disagree on it if two put it in opposite orders, each by more than any stated margin, and it's otherwise too close to tell if one is within that margin. Signs are counted likewise. A percentage is null where the mean size is within the margin. Agreement between methods doesn't show that they're right.", "quantities": [{"quantity": "the harmonic wavenumber of the mean N–H stretch of hydrogen-bonded NH on two A, after the step, in cm⁻¹", "methods_and_checks": ["Plane-wave PAW DFT on slabs in VASP 6.6.1, with each method's force constants at its own minimum, for the atoms around the named group alone. In the quantity's name, M stands for an added group's central atom, A for one of the face's own atoms other than C, N, O or a chalcogen, and Hal for a halogen. A mean is over r²SCAN+rVV10's modes of that motion, by our code's assignment, whatever their phase or intensity, so neither it nor a highest mode need be where a member's band peaks. The other methods' modes are matched to those. Anharmonicity, which these values lack, lowers a stretch of H by about 4%, or more if it's hydrogen-bonded. Against 27 measured bands of groups on oxides and nitrides, mostly as powders or films, r²SCAN+rVV10's wavenumbers (with anharmonicity for stretches of H, and otherwise harmonic) are a median 1.5% off, or 27 cm⁻¹, with 11 too high. 25 are within 6%, and the worst is 9% off. Of 24 differences of 20 cm⁻¹ or more between like bands, 19 have the right sign, and their median error is 60%. 2 more measured bands couldn't be matched with a calculated one. 1 hadn't finished, and couldn't turn the verdict. That missed our marks, which were a median of 2.5%, nine in ten within 6%, four signs in five, and differences to 50%."], "members": [{"member": "Si(nPr)Cl₃", "note": "Here it's the mean N–H stretch of hydrogen-bonded NH on two Si.", "r²SCAN+rVV10": 3309.0, "rev-vdW-DF2": 3165.0, "PBEsol": 3083.0}, {"member": "SiCl₄", "note": "Here it's the mean N–H stretch of hydrogen-bonded NH on two Si.", "r²SCAN+rVV10": 3288.0, "rev-vdW-DF2": 3148.0, "PBEsol": 3040.0}, {"member": "SiHCl₃", "note": "Here it's the mean N–H stretch of hydrogen-bonded NH on two Si.", "r²SCAN+rVV10": 3312.0, "rev-vdW-DF2": 3170.0, "PBEsol": 3078.0}], "agreement": {"margin": 10.0, "all methods": {"on_each_member's_sign": {"agree": 3, "disagree": 0}, "on_each_pair's_order": {"agree": 2, "disagree": 0, "too_close_to_tell": 1}}, "rev-vdW-DF2 against r²SCAN+rVV10": {"on_each_member's_sign": {"agree": 3, "disagree": 0}, "on_each_pair's_order": {"agree": 2, "disagree": 0, "too_close_to_tell": 1}, "mean_difference": -142.0, "mean_absolute_difference_as_percent_of_the_mean_size": 4.3, "mean_absolute_difference_in_changes_between_members_as_percent_of_their_mean_size": 16.7}, "PBEsol against r²SCAN+rVV10": {"on_each_member's_sign": {"agree": 3, "disagree": 0}, "on_each_pair's_order": {"agree": 2, "disagree": 0, "too_close_to_tell": 1}, "mean_difference": -236.0, "mean_absolute_difference_as_percent_of_the_mean_size": 7.1, "mean_absolute_difference_in_changes_between_members_as_percent_of_their_mean_size": 91.7}}}, {"quantity": "the harmonic wavenumber of the highest heavy-atom stretch of NH on A and M, after the step, in cm⁻¹", "methods_and_checks": ["Plane-wave PAW DFT on slabs in VASP 6.6.1, with each method's force constants at its own minimum, for the atoms around the named group alone. In the quantity's name, M stands for an added group's central atom, A for one of the face's own atoms other than C, N, O or a chalcogen, and Hal for a halogen. A mean is over r²SCAN+rVV10's modes of that motion, by our code's assignment, whatever their phase or intensity, so neither it nor a highest mode need be where a member's band peaks. The other methods' modes are matched to those. Anharmonicity, which these values lack, lowers a stretch of H by about 4%, or more if it's hydrogen-bonded. Against 27 measured bands of groups on oxides and nitrides, mostly as powders or films, r²SCAN+rVV10's wavenumbers (with anharmonicity for stretches of H, and otherwise harmonic) are a median 1.5% off, or 27 cm⁻¹, with 11 too high. 25 are within 6%, and the worst is 9% off. Of 24 differences of 20 cm⁻¹ or more between like bands, 19 have the right sign, and their median error is 60%. 2 more measured bands couldn't be matched with a calculated one. 1 hadn't finished, and couldn't turn the verdict. That missed our marks, which were a median of 2.5%, nine in ten within 6%, four signs in five, and differences to 50%."], "members": [{"member": "Si(nPr)Cl₃", "note": "Here it's the highest heavy-atom stretch of NH on two Si.", "r²SCAN+rVV10": 1024.0, "rev-vdW-DF2": 993.0, "PBEsol": 993.0}, {"member": "SiCl₄", "note": "Here it's the highest heavy-atom stretch of NH on two Si.", "r²SCAN+rVV10": 1046.0, "rev-vdW-DF2": 1015.0, "PBEsol": 1023.0}, {"member": "SiHCl₃", "note": "Here it's the highest heavy-atom stretch of NH on two Si.", "r²SCAN+rVV10": 1003.0, "rev-vdW-DF2": 972.0, "PBEsol": 976.0}, {"member": "SiMe₃Cl", "note": "Here it's the highest heavy-atom stretch of NH on two Si.", "r²SCAN+rVV10": 998.0, "rev-vdW-DF2": 966.0, "PBEsol": 971.0}], "agreement": {"margin": 10.0, "all methods": {"on_each_member's_sign": {"agree": 4, "disagree": 0}, "on_each_pair's_order": {"agree": 5, "disagree": 0, "too_close_to_tell": 1}}, "rev-vdW-DF2 against r²SCAN+rVV10": {"on_each_member's_sign": {"agree": 4, "disagree": 0}, "on_each_pair's_order": {"agree": 5, "disagree": 0, "too_close_to_tell": 1}, "mean_difference": -31.2, "mean_absolute_difference_as_percent_of_the_mean_size": 3.1, "mean_absolute_difference_in_changes_between_members_as_percent_of_their_mean_size": 1.8}, "PBEsol against r²SCAN+rVV10": {"on_each_member's_sign": {"agree": 4, "disagree": 0}, "on_each_pair's_order": {"agree": 5, "disagree": 0, "too_close_to_tell": 1}, "mean_difference": -27.0, "mean_absolute_difference_as_percent_of_the_mean_size": 2.7, "mean_absolute_difference_in_changes_between_members_as_percent_of_their_mean_size": 14.5}}}, {"quantity": "the harmonic wavenumber of the mean N–H stretch of hydrogen-bonded NH on A and M, after the step, in cm⁻¹", "methods_and_checks": ["Plane-wave PAW DFT on slabs in VASP 6.6.1, with each method's force constants at its own minimum, for the atoms around the named group alone. In the quantity's name, M stands for an added group's central atom, A for one of the face's own atoms other than C, N, O or a chalcogen, and Hal for a halogen. A mean is over r²SCAN+rVV10's modes of that motion, by our code's assignment, whatever their phase or intensity, so neither it nor a highest mode need be where a member's band peaks. The other methods' modes are matched to those. Anharmonicity, which these values lack, lowers a stretch of H by about 4%, or more if it's hydrogen-bonded. Against 27 measured bands of groups on oxides and nitrides, mostly as powders or films, r²SCAN+rVV10's wavenumbers (with anharmonicity for stretches of H, and otherwise harmonic) are a median 1.5% off, or 27 cm⁻¹, with 11 too high. 25 are within 6%, and the worst is 9% off. Of 24 differences of 20 cm⁻¹ or more between like bands, 19 have the right sign, and their median error is 60%. 2 more measured bands couldn't be matched with a calculated one. 1 hadn't finished, and couldn't turn the verdict. That missed our marks, which were a median of 2.5%, nine in ten within 6%, four signs in five, and differences to 50%."], "members": [{"member": "SiCl₄", "note": "Here it's the mean N–H stretch of hydrogen-bonded NH on two Si.", "r²SCAN+rVV10": 2987.0, "rev-vdW-DF2": 2862.0, "PBEsol": 2698.0}, {"member": "SiHCl₃", "note": "Here it's the mean N–H stretch of hydrogen-bonded NH on two Si.", "r²SCAN+rVV10": 3219.0, "rev-vdW-DF2": 3089.0, "PBEsol": 2958.0}, {"member": "SiMe₃Cl", "note": "Here it's the mean N–H stretch of hydrogen-bonded NH on two Si.", "r²SCAN+rVV10": 3272.0, "rev-vdW-DF2": 3154.0, "PBEsol": 3058.0}], "agreement": {"margin": 10.0, "all methods": {"on_each_member's_sign": {"agree": 3, "disagree": 0}, "on_each_pair's_order": {"agree": 3, "disagree": 0}}, "rev-vdW-DF2 against r²SCAN+rVV10": {"on_each_member's_sign": {"agree": 3, "disagree": 0}, "on_each_pair's_order": {"agree": 3, "disagree": 0}, "mean_difference": -124.0, "mean_absolute_difference_as_percent_of_the_mean_size": 3.9, "mean_absolute_difference_in_changes_between_members_as_percent_of_their_mean_size": 4.2}, "PBEsol against r²SCAN+rVV10": {"on_each_member's_sign": {"agree": 3, "disagree": 0}, "on_each_pair's_order": {"agree": 3, "disagree": 0}, "mean_difference": -255.0, "mean_absolute_difference_as_percent_of_the_mean_size": 8.1, "mean_absolute_difference_in_changes_between_members_as_percent_of_their_mean_size": 26.3}}}, {"quantity": "the harmonic wavenumber of the highest heavy-atom stretch of Hal on M, after the step, in cm⁻¹", "methods_and_checks": ["Plane-wave PAW DFT on slabs in VASP 6.6.1, with each method's force constants at its own minimum, for the atoms around the named group alone. In the quantity's name, M stands for an added group's central atom, A for one of the face's own atoms other than C, N, O or a chalcogen, and Hal for a halogen. A mean is over r²SCAN+rVV10's modes of that motion, by our code's assignment, whatever their phase or intensity, so neither it nor a highest mode need be where a member's band peaks. The other methods' modes are matched to those. Anharmonicity, which these values lack, lowers a stretch of H by about 4%, or more if it's hydrogen-bonded. Against 27 measured bands of groups on oxides and nitrides, mostly as powders or films, r²SCAN+rVV10's wavenumbers (with anharmonicity for stretches of H, and otherwise harmonic) are a median 1.5% off, or 27 cm⁻¹, with 11 too high. 25 are within 6%, and the worst is 9% off. Of 24 differences of 20 cm⁻¹ or more between like bands, 19 have the right sign, and their median error is 60%. 2 more measured bands couldn't be matched with a calculated one. 1 hadn't finished, and couldn't turn the verdict. That missed our marks, which were a median of 2.5%, nine in ten within 6%, four signs in five, and differences to 50%."], "members": [{"member": "SiCl₄", "note": "Here it's the highest heavy-atom stretch of Cl on Si.", "r²SCAN+rVV10": 572.0, "rev-vdW-DF2": 553.0, "PBEsol": 564.0}, {"member": "SiHCl₃", "note": "Here it's the highest heavy-atom stretch of Cl on Si.", "r²SCAN+rVV10": 547.0, "rev-vdW-DF2": 529.0, "PBEsol": 537.0}], "agreement": {"margin": 10.0, "all methods": {"on_each_member's_sign": {"agree": 2, "disagree": 0}, "on_each_pair's_order": {"agree": 1, "disagree": 0}}, "rev-vdW-DF2 against r²SCAN+rVV10": {"on_each_member's_sign": {"agree": 2, "disagree": 0}, "on_each_pair's_order": {"agree": 1, "disagree": 0}, "mean_difference": -18.5, "mean_absolute_difference_as_percent_of_the_mean_size": 3.3, "mean_absolute_difference_in_changes_between_members_as_percent_of_their_mean_size": 4.0}, "PBEsol against r²SCAN+rVV10": {"on_each_member's_sign": {"agree": 2, "disagree": 0}, "on_each_pair's_order": {"agree": 1, "disagree": 0}, "mean_difference": -9.0, "mean_absolute_difference_as_percent_of_the_mean_size": 1.6, "mean_absolute_difference_in_changes_between_members_as_percent_of_their_mean_size": 8.0}}}]}